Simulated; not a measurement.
{"formula": "Cu3Nb2O8", "space_group": "P-1", "property": "electric field gradients and quadrupole couplings", "method": {"name": "r²SCAN", "program": "dft", "known_error": "In our tests on 74 crystals, none a known magnet or with a U, 83 quadrupole couplings lay typically 10% from the measured ones, but small ones can be far off, and in four salts with nearly degenerate d orbitals Fe's Mössbauer splittings were mostly 1.6 to 3 times too large."}, "notes": ["The gradients are for atoms at rest. Vzz is the tensor's principal value of largest size. A coupling is the size of eQVzz/h, for the isotope's tabulated quadrupole moment Q (Stone, IAEA, INDC(NDS)-0833, 2021). A site's number counts its element's sites in the structure's order.", "The gradients are those of the magnetic state, whose order, uneven filling of the orbitals or slight distortion can give a site a gradient or an asymmetry that the structure's symmetry forbids. Where it makes a site's atoms differ, the largest is given. An NQR line leaves out the hyperfine field of that order, which would split it.", "The remaining notes are on the crystal's structure and ground state.", "r²SCAN can choose the wrong magnetic order, or give one to a crystal that really has none."], "caution": "Some of these results are doubtful; see the notes after them.", "values": {"sites": {"Cu1": {"Vzz_1e21_V_per_m2": -10.2, "asymmetry": 0.13, "Vzz_axis": "at 87° to its shortest bond (to O)", "isotope": "63Cu", "quadrupole_coupling_size_MHz": 54.3, "highest_NQR_line_MHz": 27.2}, "Cu2": {"Vzz_1e21_V_per_m2": -14.9, "asymmetry": 0.43, "Vzz_axis": "at 88° to its shortest bond (to O)", "isotope": "63Cu", "quadrupole_coupling_size_MHz": 79.5, "highest_NQR_line_MHz": 41.0}, "Nb": {"Vzz_1e21_V_per_m2": 8.55, "asymmetry": 0.4, "isotope": "93Nb", "quadrupole_coupling_size_MHz": 66.1, "highest_NQR_line_MHz": 10.9}, "O1": {"Vzz_1e21_V_per_m2": 4.99, "asymmetry": 0.28, "isotope": "17O", "quadrupole_coupling_size_MHz": 3.09, "highest_NQR_line_MHz": 0.913}, "O2": {"Vzz_1e21_V_per_m2": -3.22, "asymmetry": 0.58, "isotope": "17O", "quadrupole_coupling_size_MHz": 1.99, "highest_NQR_line_MHz": 0.565}, "O3": {"Vzz_1e21_V_per_m2": -3.72, "asymmetry": 0.59, "isotope": "17O", "quadrupole_coupling_size_MHz": 2.3, "highest_NQR_line_MHz": 0.651}, "O4": {"Vzz_1e21_V_per_m2": -4.26, "asymmetry": 0.86, "isotope": "17O", "quadrupole_coupling_size_MHz": 2.64, "highest_NQR_line_MHz": 0.715}}}, "structure": {"cell": {"a": 5.184, "b": 5.468, "c": 6.039, "alpha": 73.09, "beta": 82.62, "gamma": 66.15}, "sites": [["Cu", "1a", 0, 0, 0], ["Cu", "2i", 0.4617, 0.0691, 0.2392], ["Nb", "2i", 0.2203, 0.5419, 0.6535], ["O", "2i", 0.171, 0.3105, 0.4016], ["O", "2i", 0.2385, 0.2022, 0.8987], ["O", "2i", 0.2657, 0.7446, 0.8329], ["O", "2i", 0.3625, 0.738, 0.3693]], "relaxed_in": "r²SCAN", "starting_structure": "a calculated one from the Materials Project"}, "ground_state": {"method": "r²SCAN", "program": "dft", "energy_above_hull_meV_per_atom": 28, "magnetic_order": "antiferromagnetic"}, "notes_on_the_results": {"notes": ["By Löwdin's projections, Cu1's d orbitals hold 9.26 electrons, and dxy + dx²−y² − (dxz + dyz)/2 − dz² is −0.61, with z along the axis of Vzz; Cu2's d orbitals hold 9.28 electrons, and dxy + dx²−y² − (dxz + dyz)/2 − dz² is −0.60, with z along the axis of Vzz. These counts move charge from anions to cations, so they compare only between sites with like neighbours, and to about 0.03 electron. A positive imbalance makes Vzz more positive, but uneven p orbitals, which aren't counted, often outweigh it.", "Where the asymmetry is near 1, Vzz's sign and axis say little.", "The remaining notes are on the crystal's structure and ground state.", "Without a U, the gap in r²SCAN of a compound with moments on an open d shell can be several times too narrow."]}, "run_times": {"this_property": ["r²SCAN single point with electric field gradients (26 atoms, 144 k-points, spin-polarised): 2.0 min on 16 vCPUs (AMD EPYC).", "r²SCAN single point (26 atoms, 144 k-points, spin-polarised): 80 s on 16 vCPUs (AMD EPYC).", "Together these used 53 vCPU-minutes."]}}